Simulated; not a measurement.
{"formula": "C13H9NOS", "space_group": "P2_1", "property": "orbital make-up of the electronic states", "method": {"name": "r²SCAN+rVV10, with Löwdin's projections of the states", "program": "our DFT code", "known_error": "In our tests on 61 crystals, our DFT code and VASP agreed within 0.05 eV on a centre and 1 point on a share nine times in ten, but another choice of orbitals often changes a share by 10 to 60% of itself, and typically moves a centre by 0.1 eV, or by 0.3 for an early metal's d and 0.7 for a metal's p."}, "notes": ["Our DFT code projects the states on free atoms' orbitals, made orthogonal by Löwdin's method, and our own script averages over energy, so counts and shares are approximate.", "A shell's centre is the mean energy of the middle 80% of its filled states, over all its element's atoms, and its marks are the means around their 10% and 90% points. Its count includes its share of the bonds, so a formally empty shell has one too.", "What a shell has below the lowest energy that is counted, as in the 2s bands of N, O and F, is left out, so its count can be short.", "Energies are from the valence-band top, and states are counted down to −12 eV. A shell may have gaps between its marks, so its centre is a mean and needn't be a level. Weight in a distant band can pull a mark far out, and the centre too.", "The shares of the highest filled and the lowest empty state are means over any states that are degenerate with them. Those within 0.3 eV can differ, since a flatter band nearby can outweigh that state.", "The rest of the states lies in shells that aren't named, such as most elements' outer s, or in no orbital, as between the atoms.", "The remaining notes are on the crystal's structure and ground state.", "In a crystal of molecules, the gap in r²SCAN+rVV10 was typically 35 to 45% narrower than by G₀W₀ in our tests."], "values": {"filled_shells": {"C 2p": {"electrons_per_atom": 2.7, "centre_eV": -4.98, "lower_mark_eV": -9.6, "upper_mark_eV": -1.3}, "H 1s": {"electrons_per_atom": 0.7, "centre_eV": -5.59, "lower_mark_eV": -9.9, "upper_mark_eV": -3.2}, "O 2p": {"electrons_per_atom": 4.6, "centre_eV": -3.01, "lower_mark_eV": -6.3, "upper_mark_eV": -0.6}, "N 2p": {"electrons_per_atom": 3.6, "centre_eV": -3.63, "lower_mark_eV": -9.6, "upper_mark_eV": -1.0}, "S 3p": {"electrons_per_atom": 3.8, "centre_eV": -3.39, "lower_mark_eV": -7.4, "upper_mark_eV": -0.1}}, "shares_within_0.3_eV_of_the_valence_band_top_percent": {"C 2p": 52, "S 3p": 36, "O 2p": 7, "N 2p": 3, "the rest": 1}, "shares_within_0.3_eV_of_the_conduction_band_bottom_percent": {"C 2p": 73, "O 2p": 15, "S 3p": 4, "N 2p": 4, "H 1s": 2, "the rest": 4}, "shares_of_the_highest_filled_state_percent": {"C 2p": 53, "S 3p": 36, "O 2p": 6, "N 2p": 4, "the rest": 1}, "shares_of_the_lowest_empty_state_percent": {"C 2p": 73, "O 2p": 16, "N 2p": 4, "H 1s": 2, "S 3p": 1, "the rest": 5}}, "structure": {"cell": {"a": 3.817, "b": 12.345, "c": 10.344, "beta": 94.8}, "sites": [["C", "2a", 0.0728, 0, 0.3268], ["C", "2a", 0.0813, 0.2023, 0.2856], ["C", "2a", 0.0732, 0.8086, 0.3718], ["C", "2a", 0.1057, 0.3973, 0.2584], ["C", "2a", 0.0985, 0.8881, 0.8595], ["C", "2a", 0.123, 0.6943, 0.8335], ["C", "2a", 0.1338, 0.2932, 0.7452], ["C", "2a", 0.1311, 0.4754, 0.7885], ["C", "2a", 0.1723, 0.9123, 0.4071], ["C", "2a", 0.1933, 0.3051, 0.329], ["C", "2a", 0.192, 0.109, 0.3674], ["C", "2a", 0.2111, 0.7878, 0.9056], ["C", "2a", 0.2532, 0.1825, 0.7875], ["H", "2a", 0.1354, 0.159, 0.8764], ["H", "2a", 0.1522, 0.7397, 0.4323], ["H", "2a", 0.1713, 0.9595, 0.9166], ["H", "2a", 0.1978, 0.4758, 0.2942], ["H", "2a", 0.1867, 0.1229, 0.7118], ["H", "2a", 0.3278, 0.93, 0.497], ["H", "2a", 0.3524, 0.3082, 0.4204], ["H", "2a", 0.3739, 0.7832, 0.9966], ["H", "2a", 0.5376, 0.1816, 0.8101], ["O", "2a", 0.3844, 0.1211, 0.4683], ["N", "2a", 0.2335, 0.3755, 0.8236], ["S", "2a", 0.2804, 0.5729, 0.9018]], "relaxed_in": "r²SCAN+rVV10", "starting_structure": "a measured one from the Crystallography Open Database"}, "ground_state": {"method": "r²SCAN+rVV10", "program": "our DFT code", "energy_above_hull_meV_per_atom": 198, "magnetic_order": "none"}, "run_times": {"this_property": ["Our DFT code, r²SCAN+rVV10 single point with density of states (50 atoms, 63 k-points, 450-point k-mesh for the density of states): 3.1 min on 16 vCPUs (Intel Xeon)."]}}